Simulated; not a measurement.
{"formula": "Cs2TlMnBr6", "space_group": "Fm-3m", "property": "electric field gradients and quadrupole couplings", "method": {"name": "r²SCAN+U+rVV10 (U = 1.7 eV on Mn)", "program": "dft", "known_error": "In our tests on 74 crystals, none a known magnet or with a U, 83 quadrupole couplings lay typically 10% from the measured ones, but small ones can be far off, and in four salts with nearly degenerate d orbitals Fe's Mössbauer splittings were mostly 1.6 to 3 times too large."}, "notes": ["The gradients are for atoms at rest. Vzz is the tensor's principal value of largest size. A coupling is the size of eQVzz/h, for the isotope's tabulated quadrupole moment Q (Stone, IAEA, INDC(NDS)-0833, 2021).", "Spin–orbit coupling is left out, which can move the gradients at and beside Tl. In our tests it moved some heavy elements' by next to nothing, and Bi's in Bi₂Se₃ by over half.", "We haven't compared a gradient at Tl with measurement, so the known error doesn't cover it.", "The remaining notes are on the crystal's structure and ground state.", "r²SCAN+U+rVV10 can choose the wrong magnetic order, or give one to a crystal that really has none."], "caution": "Some of these results are doubtful; see the notes after them.", "values": {"sites": {"Cs": {"Vzz_1e21_V_per_m2": -0.1, "asymmetry": 0.0, "isotope": "133Cs", "quadrupole_coupling_size_MHz": 0.0082, "highest_NQR_line_MHz": 0.0017}, "Tl": {"Vzz_1e21_V_per_m2": 0.95, "asymmetry": 0.0}, "Mn": {"Vzz_1e21_V_per_m2": null}, "Br": {"Vzz_1e21_V_per_m2": 28.8, "asymmetry": 0.0, "Vzz_axis": "along ⟨100⟩", "isotope": "79Br", "quadrupole_coupling_size_MHz": 215, "highest_NQR_line_MHz": 108}}}, "structure": {"cell": {"a": 11.117}, "sites": [["Cs", "8c", 0.25, 0.25, 0.25], ["Tl", "4a", 0, 0, 0], ["Mn", "4b", 0.5, 0.5, 0.5], ["Br", "24e", 0.264, 0, 0]], "relaxed_in": "r²SCAN+U+rVV10 (U = 1.7 eV on Mn)", "starting_structure": "a calculated one from the Alexandria database"}, "ground_state": {"method": "r²SCAN+U+rVV10", "program": "dft", "energy_above_hull_meV_per_atom": 35, "magnetic_order": "antiferromagnetic"}, "notes_on_the_results": {"notes": ["In 10²¹ V/m², Vzz comes out as +0.2 (asymmetry 0.00) at Mn. That isn't given as a value, since it changes much with the k-points.", "Among the atoms of Br, Vzz lies along 3 different directions.", "By Löwdin's projections, Br's p orbital along the axis of Vzz holds 1.66 electrons, and the two across it 1.88 each on average. These counts move charge from anions to cations, so they compare only between sites with like neighbours, and to about 0.03 electron. In our tests such counts followed large changes of a gradient, but not always those of about 10%.", "At Cs and Tl, a coarser mesh of k-points may change the gradient by up to a quarter, or by 0.04 × 10²¹ V/m² where it is small.", "The gradients are those of the magnetic state, whose order, uneven filling of the orbitals or slight distortion can give a site a gradient or an asymmetry that the structure's symmetry forbids. Where it makes a site's atoms differ, the largest is given. Vzz runs from +27.4 to +28.8 at Br. An NQR line leaves out the hyperfine field of that order, which would split it.", "The remaining notes are on the crystal's structure and ground state.", "In its magnetic order, a distortion strains the crystal by up to 0.2%, which is averaged out in the structure that is given.", "The electrons with a U may settle in several states, and this is the lowest that a search found in this cell.", "The crystal comes out as a metal with its U, which suits insulators: a U favours moments, and an order of charges or orbitals that would open a gap can be missed."]}, "run_times": {"this_property": ["r²SCAN+U+rVV10 single point with electric field gradients, 2 runs (20 atoms, spin-polarised): 18 s (150 k-points) and 25 s (256 k-points) on 16 vCPUs (AMD EPYC).", "r²SCAN+U+rVV10 single point (20 atoms, 216 k-points, spin-polarised): 60 s on 16 vCPUs (Intel Xeon).", "Together these used 27 vCPU-minutes."]}}